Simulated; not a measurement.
{"formula": "Hg4TeSe2S", "space_group": "I-42m", "property": "a calculation that gave no result", "of": {"calculation": "the study of a defect", "settings": {"put": "vacancy", "on": "Se", "light": true}}, "method": {"name": "the study of a defect, for the crystal as relaxed in r²SCAN+rVV10", "program": "dft"}, "caution": "The crystal's structure or ground state is in some doubt; see the notes after the results.", "structure": {"cell": {"a": 6.181, "c": 12.323}, "sites": [["Hg", "8i", 0.2331, 0.2331, 0.374], ["Te", "2a", 0, 0, 0], ["Se", "4d", 0, 0.5, 0.25], ["S", "2b", 0, 0, 0.5]], "relaxed_in": "r²SCAN+rVV10", "starting_structure": "a calculated one from the Alexandria database"}, "ground_state": {"method": "r²SCAN+rVV10", "program": "dft", "energy_above_hull_meV_per_atom": 30, "magnetic_order": "none"}, "notes_on_the_results": {"notes": ["The crystal has no gap in HSE06, so its defects have no levels.", "The remaining notes are on the crystal's structure and ground state.", "The ground state's bands, in r²SCAN+rVV10, touch or overlap only slightly, and that functional can close a real gap."]}, "run_times": {"this_calculation": ["r²SCAN single point, 2 runs (8 atoms): 9 s (36 k-points) and 27 s (392 k-points) on 4 vCPUs (AMD EPYC).", "r²SCAN single point with band energies, 3 runs (8 atoms, 200 k-points): from 18 s (bands at 11 k-points) to 41 s (bands at 100 k-points) on 4 vCPUs (AMD EPYC), summing to 80 s.", "r²SCAN single point with band energies (8 atoms, 200 k-points, bands at 301 k-points): 24 s on 16 vCPUs (AMD EPYC).", "HSE06 single point with band energies (8 atoms, 75 k-points, bands at 1 k-point): 58 s on 16 vCPUs (AMD EPYC).", "Together these used 30 vCPU-minutes."]}}